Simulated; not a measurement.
{"formula": "CaAuZnSi2", "space_group": "I-4m2", "property": "surface energy and work function", "of": {"face": "(1 0 1)", "terminations": ["Ca, with Au at 0.97 Å beneath it as cut", "Zn, with Si at 0.54 Å beneath it as cut"]}, "method": {"name": "r²SCAN on a slab", "program": "dft", "known_error": "In our r²SCAN tests, work functions were 0.2 eV too low on average and up to 0.7 (37 faces of 16 crystals), and five elements' mean surface energies within 21% of measurement; compounds' are untested."}, "notes": ["The surface stress is rough: in our test on one face of a metal, it went from 0.8 to 1.9 N/m with the mesh and the thickness.", "The cut breaks 17.1 Ca–Si (3.18 Å), 12.8 Ca–Zn (3.33 Å), 8.6 Au–Zn (2.96 Å), 4.3 Au–Si (2.53 Å), 4.3 Ca–Au (3.33 Å) and 4.3 Zn–Si (2.53 Å) bonds per nm², for the two new faces together.", "The slab's two sides differ, so its energy and stress are their means, and any pair of numbers is in the order of the terminations.", "The slab is bare and stoichiometric. A learned potential (PET-OMat) chose its cut and starting positions, from which r²SCAN relaxed it, with its middle held. A reconstruction may have been missed, and no other thickness was tried.", "The values leave out spin–orbit coupling."], "values": {"mean_surface_energy_J_per_m2": 1.02, "work_function_eV": [2.11, 4.51], "mean_tensile_surface_stress_averaged_over_directions_N_per_m": 0.6, "outer_atoms_move_out_from_slab_middle_A": [{"Ca": -0.28}, {"Zn": -0.29}]}, "structure": {"cell": {"a": 4.19, "c": 10.347}, "sites": [["Ca", "2a", 0, 0, 0], ["Au", "2c", 0, 0.5, 0.25], ["Zn", "2d", 0, 0.5, 0.75], ["Si", "4e", 0, 0, 0.3879]], "relaxed_in": "r²SCAN", "starting_structure": "a calculated one from the Open Quantum Materials Database", "slab": {"atoms": 20, "thickness_A": 15.5, "surface_cell": {"a": 4.19, "b": 5.96, "gamma": 110.6}}}, "ground_state": {"method": "r²SCAN", "program": "dft", "energy_above_hull_meV_per_atom": 10, "magnetic_order": "none"}, "notes_on_the_results": {"notes": ["Another cut of this face gives 1.02 J/m², as the mean of its two sides."]}, "run_times": {"this_property": ["The learned potential PET-OMat, first guess at the structure, which DFT may not use (5 atoms): 13 s on 4 vCPUs (Intel Xeon).", "The learned potential PET-OMat, screening and relaxations of candidate slabs, 3 runs (at most 112 atoms): from 35 s (1 face) to 3.1 min (12 faces) on 16 vCPUs, summing to 4.3 min.", "r²SCAN relaxation in a fixed cell, 4 runs (cell with vacuum): from 31 s to 83 s (both of those: 30 atoms, 49 k-points, 5 steps) on 16 vCPUs, summing to 4.2 min.", "r²SCAN single point, 6 runs: from 21 s (10 atoms, 1,105 k-points) to 77 s (30 atoms, 100 k-points, cell with vacuum) on 16 vCPUs, summing to 5.7 min.", "r²SCAN single point, 2 runs (5 atoms): 72 s (2,873 k-points) and 2.1 min (2,600 k-points) on 4 vCPUs (Intel Xeon).", "Together these used 4.0 vCPU-hours.", "These runs were for 4 cuts of its faces together."]}}